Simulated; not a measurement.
{"formula": "YRuPdGe2", "space_group": "I-4m2", "property": "relaxed structure and formation energy", "method": {"name": "r²SCAN", "program": "dft", "known_error": "On alloys and other crystals with few anions or none in our tests, it missed measured formation enthalpies by 0.05 eV per atom and volumes by 1.5% on average. Its competing phases and elements may have used any of our builds. Put on one zero, their energies agreed within 0.13 meV per atom in nine of ten, but about one magnetic run in fifty ended in another state."}, "notes": ["A learned potential took the relaxation's first steps, and DFT finished it. No distortion of lower symmetry was looked for, except any that an order of spins or orbitals brings, so the crystal may be unstable against one.", "The hull is built from a list of measured and predicted phases of these elements, in the same method. Most of those were relaxed by a learned potential and then loosely by DFT, which in a few left the potential's cell as it was.", "In our tests the cohesive energies of 22 transition metals missed by 0.4 eV per atom on average, and a compound carries its elements' errors in proportion.", "The states at the Fermi level are averaged over about 0.1 eV.", "Our list of phases has no other structure of this formula, so none was compared."], "values": {"formation_energy_eV_per_atom": -0.748, "energy_above_hull_meV_per_atom": 23, "cohesive_energy_eV_per_atom": 5.2, "band_gap_eV": 0.0, "states_at_fermi_level_per_eV_per_atom": 0.48, "unenhanced_sommerfeld_coefficient_mJ_per_K2_per_mol_of_atoms": 1.12, "density_g_per_cm3": 8.3, "volume_Å3_per_atom": 17.68, "magnetic_order": "none", "dimensions_of_bonding": 3, "is_polar": false, "nearest_neighbours_Å": {"Pd–Ge": 2.46, "Ru–Ge": 2.46, "Y–Ge": 3.17}, "neighbours": {"Y": "8 Ge at 3.17 Å, 4 Ru at 3.32 Å and 4 Pd at 3.32 Å", "Ru": "4 Ge at 2.46 Å, 4 Pd at 2.91 Å and 4 Y at 3.32 Å", "Pd": "4 Ge at 2.46 Å, 4 Ru at 2.91 Å and 4 Y at 3.32 Å", "Ge": "2 Ru at 2.46 Å, 2 Pd at 2.46 Å, 1 Ge at 2.51 Å and 4 Y at 3.17 Å"}, "lowest_mixture_of_other_formulas": [{"formula": "YPd2Ge2", "space_group": "I4/mmm", "share_of_atoms": 0.5, "formation_energy_eV_per_atom": -0.837, "structure_is_by_analogy": true}, {"formula": "YRu2Ge2", "space_group": "I4/mmm", "share_of_atoms": 0.5, "formation_energy_eV_per_atom": -0.705, "structure_is_from": "the Materials Project"}], "energy_above_that_mixture_meV_per_atom": 23}, "structure": {"cell": {"a": 4.119, "c": 10.424}, "sites": [["Y", "2a", 0, 0, 0], ["Ru", "2c", 0, 0.5, 0.25], ["Pd", "2d", 0, 0.5, 0.75], ["Ge", "4e", 0, 0, 0.3795]], "relaxed_in": "r²SCAN", "before_relaxation": {"source": "a calculated one from the Alexandria database", "space_group": "I-4m2", "cell": {"a": 4.155, "c": 10.477}, "sites": [["Y", "2a", 0, 0, 0], ["Ru", "2c", 0, 0.5, 0.25], ["Pd", "2d", 0, 0.5, 0.75], ["Ge", "4e", 0, 0, 0.3794]]}}, "notes_on_the_results": {"notes": ["The formation energy is relative to hcp Y (ferromagnetic in r²SCAN, unlike the real metal; the moments lower that metal by about 40 meV per Y atom), hcp Ru, fcc Pd (ferromagnetic in r²SCAN, unlike the real metal; the moments lower that metal by about 10 meV per Pd atom) and diamond Ge.", "No lower state came from starting with parallel or opposed spins."]}, "run_times": {"relaxation_and_ground_state": ["The learned potential PET-MAD, first guess at the structure, which DFT may not use (5 atoms): 14 s on 4 vCPUs (AMD EPYC).", "r²SCAN single point, 10 runs: from 6 s (5 atoms, 400 k-points, light settings) to 32 s (10 atoms, 200 k-points, spin-polarised, light settings) on 4 vCPUs (AMD EPYC), summing to 2.2 min.", "r²SCAN single point (10 atoms, 288 k-points, spin-polarised, light settings): 17 s on 16 vCPUs (AMD EPYC).", "r²SCAN relaxation, 2 runs (5 atoms): 19 s (512 k-points, 5 steps) and 26 s (972 k-points, 4 steps) on 4 vCPUs (AMD EPYC).", "r²SCAN single point with band energies (5 atoms, 512 k-points, bands at 210 k-points): 21 s on 4 vCPUs (AMD EPYC).", "Together these used 19 vCPU-minutes."]}}